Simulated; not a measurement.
{"formula": "Y10Ga3Bi3", "space_group": "P-62m", "property": "Bader charges", "method": {"name": "r²SCAN, with Bader's analysis of the density", "program": "our DFT code", "known_error": "In our tests on over 100 crystals, our DFT code's and VASP's mean charges of an element differed by 0.01 e in the median, and by about 0.3 e at most, in perchlorates, where our DFT code's match a calculation with all the electrons."}, "notes": ["Sites are numbered by element in the order of the structure's list, and are given only where an element's atoms differ by 0.05 e or more.", "A Bader charge is not an oxidation state: in a salt it's usually smaller, and in an alloy it also counts how the atoms share the space.", "Our own script averages the atoms' charges, and gives any maximum of the density on a bond between two like atoms of a non-metal or metalloid to those atoms.", "Electrons between the atoms, as in an electride, count as an atom's unless the density has a maximum there.", "The values leave out spin–orbit coupling."], "caution": "The crystal's structure or ground state is in some doubt; see the notes after the results.", "values": {"mean_charges_e": {"Y": 1.32, "Ga": -2.32, "Bi": -2.0}, "charges_of_unlike_sites_e": {"Y1": 1.37, "Y2": 1.18, "Y3": 1.4}, "mean_basin_volumes_Å3": {"Y": 20.4, "Ga": 37.7, "Bi": 41.7}, "electrons_outside_the_atoms_per_formula_unit": 0.28}, "structure": {"cell": {"a": 8.835, "c": 6.586}, "sites": [["Y", "3f", 0.2401, 0, 0], ["Y", "3g", 0.7621, 0, 0.5], ["Y", "4h", "1/3", "2/3", 0.2358], ["Ga", "3f", 0.6077, 0, 0], ["Bi", "3g", 0.3979, 0, 0.5]], "relaxed_in": "r²SCAN", "starting_structure": "a calculated one from the Alexandria database"}, "ground_state": {"method": "r²SCAN", "program": "our DFT code", "energy_above_hull_meV_per_atom": 18, "magnetic_order": "ferromagnetic", "kind_of_order_is_decided_in_this_method": false}, "notes_on_the_results": {"notes": ["The density has maxima away from the nuclei, whose 0.28 electrons per formula unit belong to no atom.", "The remaining notes are on the crystal's structure and ground state.", "The magnetic order is undecided, since the lowest states are too close to rank with confidence. DFT often gives a metal weak moments that the real one lacks, so this one's may not be real."]}, "run_times": {"this_property": ["Our DFT code, r²SCAN single point with Bader charges (16 atoms, 288 k-points, spin-polarised): 1.7 min on 16 vCPUs (AMD EPYC)."]}}